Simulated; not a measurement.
{"series": "Loss of a proton from In(III) with 2 × L, at a net charge of +3", "what_changes": "the ligand L", "about": "These values are gathered from the members' own records, and the series may have further members that aren't given here. A pair of members is compared in the methods that have both. The methods disagree on it if two put it in opposite orders, each by more than any stated margin, and it's otherwise too close to tell if one is within that margin. Signs are counted likewise. A percentage is null where the mean size is within the margin. Agreement between methods doesn't show that they're right.", "quantities": [{"quantity": "pKa, with 12 outer waters", "methods_and_checks": ["Single points in def2-TZVPD and SMD water, with any CCSD(T) in a local approximation (DLPNO) and near its basis limit, on B3LYP-D4's structures and vibrations of the lowest forms that a learned potential proposed, at 25 °C. Any CCSD(T) has ωB97M-V's outer waters. All methods share their arrangements, which scatter by about 6 kJ/mol a solute, so small differences between members may be chance. Against 183 pKa values of complexes and oxoacids that were measured, or follow from measured constants, ωB97M-V's values with 12 outer waters were 1.6 powers of ten off on average (26% of their mean size), with a mean error of −0.3. The other methods' average misses were: PBE0-D3(BJ) 2.2, r²SCAN-D4 2.6, CCSD(T) 2.1 (on 81). Between like-charged cases that differ only in the ion or the ligand, the 1548 changes were off by 55% of their measured mean size, and 90% of the 1221 of a power of ten or more had the right sign. Within one oxidation state, the 563 changes were off by 80% of their measured mean size, and 85% of the 362 of a power of ten or more had the right sign. The check of ωB97M-V, whose marks were 2 powers of ten, 50% and 85%, was missed. "], "members": [{"member": "1,2,4-triazole", "note": "[In(C₂H₃N₃)₂(H₂O)₄]³⁺ ⇌ [In(C₂H₃N₃)₂(OH)(H₂O)₃]²⁺ + H⁺.", "ωB97M-V": 3.8, "PBE0-D3(BJ)": 3.4, "r²SCAN-D4": 2.4}, {"member": "ammonia", "note": "[In(NH₃)₂(H₂O)₄]³⁺ ⇌ [In(NH₃)₂(OH)(H₂O)₃]²⁺ + H⁺.", "ωB97M-V": 1.4, "PBE0-D3(BJ)": 0.5, "r²SCAN-D4": -0.3, "CCSD(T)": 0.9}, {"member": "imidazole", "note": "[In(C₃H₄N₂)₂(H₂O)₄]³⁺ ⇌ [In(C₃H₄N₂)₂(OH)(H₂O)₃]²⁺ + H⁺. Its record lists a doubt.", "ωB97M-V": 4.5, "PBE0-D3(BJ)": 3.6, "r²SCAN-D4": 2.5}, {"member": "pyrazole", "note": "[In(C₃H₄N₂)₂(H₂O)₄]³⁺ ⇌ [In(C₃H₄N₂)₂(OH)(H₂O)₃]²⁺ + H⁺.", "ωB97M-V": 1.9, "PBE0-D3(BJ)": 0.2, "r²SCAN-D4": -0.2}], "agreement": {"margin": 0.5, "all methods": {"on_each_member's_sign": {"agree": 2, "disagree": 0, "too_close_to_tell": 2}, "on_each_pair's_order": {"agree": 4, "disagree": 0, "too_close_to_tell": 2}}, "PBE0-D3(BJ) against ωB97M-V": {"on_each_member's_sign": {"agree": 2, "disagree": 0, "too_close_to_tell": 2}, "on_each_pair's_order": {"agree": 4, "disagree": 0, "too_close_to_tell": 2}, "mean_difference": -0.975, "mean_absolute_difference_as_percent_of_the_mean_size": 33.6, "mean_absolute_difference_in_changes_between_members_as_percent_of_their_mean_size": 34.8}, "r²SCAN-D4 against ωB97M-V": {"on_each_member's_sign": {"agree": 2, "disagree": 0, "too_close_to_tell": 2}, "on_each_pair's_order": {"agree": 4, "disagree": 0, "too_close_to_tell": 2}, "mean_difference": -1.8, "mean_absolute_difference_as_percent_of_the_mean_size": 62.1, "mean_absolute_difference_in_changes_between_members_as_percent_of_their_mean_size": 21.4}}}, {"quantity": "pKa, with no outer waters", "methods_and_checks": ["Single points in def2-TZVPD and SMD water, with any CCSD(T) in a local approximation (DLPNO) and near its basis limit, on B3LYP-D4's structures and vibrations of the lowest forms that a learned potential proposed, at 25 °C. Each species' form was chosen by ωB97M-V, allowing for outer waters, and so needn't be its lowest without them, or in another method. Against 184 pKa values of complexes and oxoacids that were measured, or follow from measured constants, ωB97M-V's values with no outer waters were 3.7 powers of ten off on average (61% of their mean size), with a mean error of −1.6. The other methods' average misses were: PBE0-D3(BJ) 3.7, r²SCAN-D4 3.6, LC-ωPBE-D3(BJ) 3.8, CCSD(T) 4.3 (on 98). Between like-charged cases that differ only in the ion or the ligand, the 1583 changes were off by 91% of their measured mean size, and 87% of the 1256 of a power of ten or more had the right sign. Within one oxidation state, the 564 changes were off by 118% of their measured mean size, and 85% of the 363 of a power of ten or more had the right sign. The check of ωB97M-V, whose marks were 2 powers of ten, 50% and 85%, was missed. "], "members": [{"member": "1,2,4-triazole", "note": "[In(C₂H₃N₃)₂(H₂O)₄]³⁺ ⇌ [In(C₂H₃N₃)₂(OH)(H₂O)₃]²⁺ + H⁺.", "ωB97M-V": -1.0, "PBE0-D3(BJ)": 1.6, "r²SCAN-D4": 0.1, "LC-ωPBE-D3(BJ)": 2.0}, {"member": "ammonia", "note": "[In(NH₃)₂(H₂O)₄]³⁺ ⇌ [In(NH₃)₂(OH)(H₂O)₃]²⁺ + H⁺.", "ωB97M-V": -0.2, "PBE0-D3(BJ)": 2.5, "r²SCAN-D4": 1.1, "LC-ωPBE-D3(BJ)": 2.7, "CCSD(T)": 1.0}, {"member": "imidazole", "note": "[In(C₃H₄N₂)₂(H₂O)₄]³⁺ ⇌ [In(C₃H₄N₂)₂(OH)(H₂O)₃]²⁺ + H⁺. Its record lists a doubt.", "ωB97M-V": -1.4, "PBE0-D3(BJ)": 1.4, "r²SCAN-D4": -0.2, "LC-ωPBE-D3(BJ)": 1.7}, {"member": "pyrazole", "note": "[In(C₃H₄N₂)₂(H₂O)₄]³⁺ ⇌ [In(C₃H₄N₂)₂(OH)(H₂O)₃]²⁺ + H⁺.", "ωB97M-V": -1.2, "PBE0-D3(BJ)": 1.4, "r²SCAN-D4": -0.2, "LC-ωPBE-D3(BJ)": 2.0}], "agreement": {"margin": 0.5, "all methods": {"on_each_member's_sign": {"agree": 0, "disagree": 3, "too_close_to_tell": 1}, "on_each_pair's_order": {"agree": 3, "disagree": 0, "too_close_to_tell": 3}}, "PBE0-D3(BJ) against ωB97M-V": {"on_each_member's_sign": {"agree": 0, "disagree": 3, "too_close_to_tell": 1}, "on_each_pair's_order": {"agree": 3, "disagree": 0, "too_close_to_tell": 3}, "mean_difference": 2.67, "mean_absolute_difference_as_percent_of_the_mean_size": 281.6, "mean_absolute_difference_in_changes_between_members_as_percent_of_their_mean_size": 18.4}, "r²SCAN-D4 against ωB97M-V": {"on_each_member's_sign": {"agree": 0, "disagree": 0, "too_close_to_tell": 4}, "on_each_pair's_order": {"agree": 3, "disagree": 0, "too_close_to_tell": 3}, "mean_difference": 1.15, "mean_absolute_difference_as_percent_of_the_mean_size": 121.1, "mean_absolute_difference_in_changes_between_members_as_percent_of_their_mean_size": 26.3}, "LC-ωPBE-D3(BJ) against ωB97M-V": {"on_each_member's_sign": {"agree": 0, "disagree": 3, "too_close_to_tell": 1}, "on_each_pair's_order": {"agree": 3, "disagree": 0, "too_close_to_tell": 3}, "mean_difference": 3.05, "mean_absolute_difference_as_percent_of_the_mean_size": 321.1, "mean_absolute_difference_in_changes_between_members_as_percent_of_their_mean_size": 26.3}}}]}